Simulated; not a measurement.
{"formula": "BiAl2Se4", "space_group": "P4/nnc", "property": "point defect", "of": {"defect": "Cl on Se's site"}, "method": {"name": "HSE06 supercell at one k-point, with the atoms held where r²SCAN+rVV10 left them after a search in PBEsol, and corrected for its size", "program": "VASP 6.6.1, with our DFT code for the band gap and the permittivities, and pydefect 0.10.1 for the correction", "known_error": "Twenty donors' levels were 0.13 eV from measured ones on average, but the eight deeper than 0.1 eV were 0.3 off and the worst 1.2."}, "notes": ["Charges from +1 to −1 were calculated, in a supercell of 56 atoms whose images lie 11.0 Å apart. There, at one mean-value k-point, away from Γ, VASP relaxed ten defect structures with PBEsol, and then, with r²SCAN+rVV10, the best at each charge that the defect held. A relaxation stops, often at its first step in the second functional, once it is predicted to gain under 4 meV more in the first or 8 meV in the second, and that gain is counted. One that runs out of steps may have up to 50 meV left. The size correction (after Kumagai and Oba) uses a static permittivity of 8.7 to 17.3 by axis.", "Only the nearest neighbours are listed, so longer bonds may be left out.", "In such a compound of Bi, HSE06's gap may be too wide as well as too narrow, and the levels' depths err with it.", "The remaining notes are on the crystal's structure and ground state.", "Without spin–orbit coupling, the gap in r²SCAN+rVV10 of a compound of Pb, Bi or Po can be far wider than the real one, as it is in PbTe and Bi₂Te₃.", "With spin–orbit coupling a gap in r²SCAN+rVV10 is usually too narrow, so it needn't be nearer the real one than the gap without."], "caution": "The crystal's structure or ground state is in some doubt; see the notes after the results.", "structure": {"origin_choice": 2, "cell": {"a": 7.793, "c": 12.445}, "sites": [["Bi", "4e", 0.25, 0.25, 0.1235], ["Al", "4c", 0.25, 0.75, 0.75], ["Al", "4d", 0.25, 0.75, 0], ["Se", "16k", 0.0785, 0.5893, 0.1253]], "relaxed_in": "r²SCAN+rVV10", "starting_structure": "a calculated one from the Materials Project"}, "values": {"host_band_gap_eV": 3.02, "stable_charges": [1, -1], "transition_levels": [{"charges": "+1/-1", "above_valence_band_eV": 2.21, "below_conduction_band_eV": 0.81}]}, "ground_state": {"method": "r²SCAN+rVV10", "program": "our DFT code", "energy_above_hull_meV_per_atom": 0, "magnetic_order": "none"}, "notes_on_the_results": {"notes": ["VASP then ran HSE06 on four of the defect's structures and on the perfect cell, with the atoms held. Those are the states that were stable in r²SCAN or might become so, and the hybrid hasn't tested any other charge. The valence-band top is the perfect cell's highest level, moved by r²SCAN's step from its k-point to the true top, and the gap of 3.0 eV is HSE06's by our DFT code. These values leave out spin–orbit coupling, which narrows the ground state's gap by 0.87 eV.", "As the Fermi level rises through the gap, the defect's charge goes from +1 to −1. (+1/−1) lies 2.21 eV above the valence-band top and 0.81 eV below the conduction-band bottom. It takes more than one electron at once (negative U), and there the charge 0 lies 0.17 eV higher.", "Counting from the valence-band top, the study from r²SCAN+rVV10's energies, in the same gap, has (+1/0) at 2.10 eV; (0/−1) unsettled at 2.26 eV. That study's energy at a charge of 0 isn't plain r²SCAN's, whose self-interaction tends to spread a carrier. The trapped electron's energy is taken from its orbital, as calculated in the same structure without that carrier.", "At a charge of +1, it has 2 Al at 2.33 Å, where Se had 2 Al at 2.40 Å, and lies 0.3 Å off the site. At a charge of −1, it has 1 Al at 2.20 Å, where Se had 2 Al at 2.40 Å (of which 1 Al is now 3.05 Å away), and lies 1.0 Å off the site, and one Bi atom has moved 0.9 Å towards the defect's site.", "With self-interaction taken out, the study in r²SCAN traps an electron 0.92 eV from the conduction-band bottom, at a charge of 0. Methods can differ by half an eV or more on such a carrier, even on one structure.", "The remaining notes are on the crystal's structure and ground state.", "The ground state's band edges weren't searched for again with spin–orbit coupling, so its gap with that may be too wide."]}, "run_times": {"this_property": ["Our DFT code, r²SCAN single point (28 atoms, 18 k-points): 23 s on 4 vCPUs (AMD EPYC).", "Our DFT code, r²SCAN single point (28 atoms, 75 k-points): 14 s on 16 vCPUs (AMD EPYC).", "Our DFT code, r²SCAN single point with band energies, 6 runs (28 atoms, 18 k-points): from 11 s (bands at 8 k-points) to 19 s (bands at 30 k-points) on 16 vCPUs (AMD EPYC), summing to 1.7 min.", "Our DFT code, r²SCAN single point with band energies (28 atoms, 32 k-points, bands at 4 k-points): 33 s on 4 vCPUs (AMD EPYC).", "Our DFT code, HSE06 single point with band energies (28 atoms, 18 k-points, bands at 5 k-points): 3.6 min on 32 vCPUs (AMD EPYC).", "Our DFT code, r²SCAN DFPT Γ-point phonons, permittivity and Born charges with their ground state (28 atoms, 36 k-points, further k-points of its own for the field's response): 2.7 min on 16 vCPUs (AMD EPYC).", "pydefect, finite-size charge corrections, 25 runs: 2 to 4 s each on 4 vCPUs, summing to 69 s.", "Its runs, timed or not, include those on the perfect crystal, and the semilocal search for the defect's structures."]}}